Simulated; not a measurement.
{"material": "amorphous Si₃N₄ on monolayer MoS₂", "family": "amorphous insulators on monolayer channels", "design": {"channel": "MoS2", "host": "Si", "guest": null, "share": 0.3, "nitrogen": 1}, "what": "one periodic stack of amorphous Si₃N₄ and monolayer MoS₂, with two interfaces", "formula": "Mo12H8N88S24Si64", "method": "A stack is periodic, with one perfect trigonal prismatic sheet of 12 formula units between the two faces of a film of the insulator. The film was melted and quenched alone by the learned potential PET-MAD, with every mass set to 25 u, and four hydrogens on each face, which extra anions balance (two H₂O in an oxide). Restraints kept it within 21 Å, the anions apart, and each hydrogen on an anion near its face. That potential, with D3's dispersion, laid the sheet on the film and set the stack's height. Then r²SCAN+rVV10 relaxed its atoms for up to about eight steps at Γ, and r²SCAN at one other k-point lined up the sheet and the film's middle by the potentials at their atoms. The insulator's edges are medians over 4 cells of the glass alone, which PET-MAD quenched and r²SCAN relaxed. They are from PBE0 with 1/ε∞ of exact exchange, in one snapshot of PET-MAD's zero-point and 300 K vibrations. The sheet is cut from the 2H crystal, as r²SCAN+rVV10 relaxes that. Its edges are the free sheet's in HSE06, each moved as spin–orbit coupling moves r²SCAN's. The code is our DFT code, but for the crystal, the spin–orbit shifts and the glass's ε∞, which are VASP's.", "check_against_measurements": {"summary": "This method failed its check, against 20 barriers for holes by photoemission on MoS₂ and WS₂ of one or more layers. A change of insulator was 1.31 eV off (root mean square), where 0.5 was allowed and predicting no change gives 1.28. The values were 1.0 eV off, and the worst, one each of TiO₂ and ZnO, 2.5 eV. Three changes of channel on silica were 0.95 eV off, against 0.57. Six conduction edges by internal photoemission were from 0.4 eV too low to 1.4 eV too high. These figures are from before hydrogen was tethered to the anions in the melt. The channel's gap, which the barrier for electrons subtracts, is unchecked, as are the density, the permittivity and the bonds.", "properties": {}}, "caveats": ["The barriers rest on the dipoles of the film's faces, which the potential and the assumed amount of hydrogen set, and the standard errors leave that out. The potential feels no long-range field, and nothing keeps a film unpolarised. So a stack's barriers are for the film's middle, between faces whose own can differ by 2 eV. An insulator that is grown on a sheet may meet it quite differently, and its screening of the sheet's gap isn't included.", "A stack has a gap if r²SCAN gives it over 0.3 eV at its one k-point. The others are averaged in, and the mean is unsound if they are the majority.", "By our own rule, a cell is partly crystallised if its cations' strongest Bragg peak is over half a perfect crystal's. Glassy ones have 0.15 to 0.4 of it, and some lie between.", "The hybrid's gaps of these glasses can miss those of real films by about 2 eV either way. Silica's is 9.9 eV against a measured 8.9 (Afanas'ev and Stesmans, 2000).", "The quick quench leaves defects in some films, such as molecules of water, or silicon with under four anions."], "this_stack": {"electron_barrier_ev": 1.486, "hole_barrier_ev": 1.081, "r2scan_gap_at_one_k_point_ev": 1.506}, "mean_of_all_stacks": {"electron_barrier_ev": 1.684, "hole_barrier_ev": 0.883, "percent_with_a_gap": 62.5}, "partly_crystallised": false, "strongest_bragg_peak_of_the_cations": 0.16, "closest_pair_across_without_hydrogen": {"atoms": "S–N", "angstrom": 2.92}, "hydrogens_on_no_anion": 0, "oxygens_with_two_or_more_hydrogens": 0, "silicons_with_under_four_anions": 5, "quench_ps": 14.1, "structure_from_learned_potential": {"lattice_angstrom": [[11.0, 0.0, 0.0], [-5.5, 9.526, 0.0], [0.0, 0.0, 26.862]], "sites_fractional": [["Mo", 0.1773, 0.6601, 0.0596], ["S", 0.8434, 0.3272, 0.0022], ["S", 0.8448, 0.3281, 0.1182], ["Mo", 0.3426, 0.9923, 0.0605], ["S", 0.0102, 0.6604, 0.0021], ["S", 0.0109, 0.6608, 0.1178], ["Mo", 0.1778, 0.1608, 0.0595], ["S", 0.8439, 0.8272, 0.002], ["S", 0.8437, 0.828, 0.1176], ["Mo", 0.3444, 0.4937, 0.0594], ["S", 0.0111, 0.161, 0.0019], ["S", 0.0115, 0.1617, 0.1176], ["Mo", 0.5119, 0.8272, 0.0598], ["S", 0.1771, 0.4938, 0.0017], ["S", 0.1776, 0.4942, 0.1173], ["Mo", 0.5111, 0.3273, 0.0597], ["S", 0.1775, 0.9934, 0.002], ["S", 0.1773, 0.995, 0.1177], ["Mo", 0.6771, 0.6603, 0.0598], ["S", 0.3444, 0.3268, 0.0014], ["S", 0.3449, 0.3264, 0.1164], ["Mo", 0.8445, 0.9946, 0.0596], ["S", 0.5115, 0.6611, 0.0017], ["S", 0.5109, 0.6604, 0.1177], ["Mo", 0.6786, 0.1606, 0.0605], ["S", 0.3443, 0.8272, 0.002], ["S", 0.3449, 0.8261, 0.1171], ["Mo", 0.8437, 0.4936, 0.06], ["S", 0.5095, 0.1578, 0.0042], ["S", 0.5108, 0.1607, 0.1183], ["Mo", 0.0108, 0.8276, 0.0599], ["S", 0.6776, 0.4941, 0.0019], ["S", 0.6772, 0.4942, 0.1178], ["Mo", 0.0105, 0.3275, 0.0598], ["S", 0.6778, 0.9947, 0.002], ["S", 0.6787, 0.9944, 0.1178], ["N", 0.6194, 0.6581, 0.4431], ["Si", 0.4285, 0.7278, 0.6339], ["Si", 0.2082, 0.8027, 0.4566], ["Si", 0.0622, 0.146, 0.3451], ["N", 0.1366, 0.9115, 0.4277], ["N", 0.498, 0.2407, 0.6436], ["N", 0.9772, 0.19, 0.772], ["N", 0.2657, 0.7841, 0.3983], ["N", 0.6775, 0.3387, 0.5694], ["N", 0.4924, 0.3514, 0.7369], ["N", 0.4942, 0.4852, 0.6655], ["N", 0.134, 0.5208, 0.5355], ["Si", 0.6153, 0.1716, 0.2898], ["Si", 0.345, 0.1659, 0.6072], ["N", 0.1388, 0.1717, 0.4041], ["Si", 0.8197, 0.4706, 0.8105], ["Si", 0.8626, 0.1705, 0.6146], ["N", 0.8695, 0.8792, 0.4147], ["N", 0.9705, 0.7222, 0.3588], ["N", 0.0442, 0.7663, 0.6837], ["N", 0.3725, 0.5656, 0.5987], ["Si", 0.4511, 0.4683, 0.5994], ["N", 0.6508, 0.3254, 0.8076], ["Si", 0.3821, 0.4237, 0.7193], ["Si", 0.1158, 0.1489, 0.6731], ["N", 0.9281, 0.3538, 0.6143], ["Si", 0.572, 0.2337, 0.4151], ["N", 0.7271, 0.7359, 0.2419], ["N", 0.0529, 0.6454, 0.4708], ["N", 0.5022, 0.463, 0.857], ["N", 0.6445, 0.5751, 0.5935], ["N", 0.6714, 0.1145, 0.6281], ["N", 0.597, 0.886, 0.4046], ["N", 0.1554, 0.1937, 0.2873], ["Si", 0.0527, 0.2315, 0.4486], ["N", 0.3123, 0.8392, 0.2399], ["Si", 0.1775, 0.7207, 0.7039], ["N", 0.8658, 0.1003, 0.4567], ["N", 0.7726, 0.7236, 0.6937], ["Si", 0.138, 0.1975, 0.7628], ["Si", 0.3913, 0.0707, 0.3323], ["N", 0.4024, 0.6856, 0.496], ["N", 0.4301, 0.0852, 0.8074], ["N", 0.3043, 0.3977, 0.2154], ["N", 0.2159, 0.3031, 0.7057], ["Si", 0.0704, 0.4867, 0.2924], ["N", 0.2212, 0.4765, 0.3083], ["Si", 0.5172, 0.2292, 0.7663], ["N", 0.0419, 0.5294, 0.6975], ["Si", 0.9077, 0.5764, 0.3198], ["Si", 0.6091, 0.4995, 0.452], ["Si", 0.6703, 0.6433, 0.2935], ["Si", 0.7183, 0.3496, 0.5075], ["Si", 0.7034, 0.8313, 0.7167], ["Si", 0.4604, 0.8655, 0.2734], ["N", 0.7196, 0.0097, 0.7195], ["Si", 0.7537, 0.5031, 0.5958], ["N", 0.1946, 0.0691, 0.6413], ["N", 0.0734, 0.9013, 0.2379], ["N", 0.5884, 0.9001, 0.2344], ["N", 0.4369, 0.4388, 0.4784], ["N", 0.7225, 0.7547, 0.3441], ["Si", 0.608, 0.4001, 0.865], ["N", 0.8894, 0.0388, 0.2457], ["N", 0.9572, 0.1436, 0.6629], ["N", 0.933, 0.4035, 0.8063], ["Si", 0.8919, 0.1935, 0.271], ["Si", 0.6626, 0.1184, 0.6916], ["N", 0.7076, 0.1016, 0.8208], ["Si", 0.5775, 0.4127, 0.334], ["N", 0.8192, 0.2668, 0.7076], ["N", 0.8928, 0.5852, 0.7625], ["N", 0.5837, 0.2432, 0.8921], ["N", 0.5926, 0.7748, 0.6596], ["N", 0.3979, 0.7952, 0.5784], ["Si", 0.9723, 0.8675, 0.4556], ["Si", 0.034, 0.0203, 0.2662], ["N", 0.5381, 0.1205, 0.7253], ["Si", 0.8013, 0.0649, 0.5152], ["Si", 0.1511, 0.9476, 0.6956], ["Si", 0.3546, 0.6831, 0.7512], ["N", 0.3924, 0.5442, 0.7643], ["Si", 0.646, 0.6577, 0.649], ["N", 0.7478, 0.5106, 0.4863], ["N", 0.9333, 0.1935, 0.3403], ["N", 0.6289, 0.9922, 0.4991], ["N", 0.965, 0.2137, 0.8744], ["Si", 0.4168, 0.7732, 0.3821], ["N", 0.428, 0.7439, 0.3202], ["N", 0.0279, 0.3693, 0.4255], ["N", 0.0547, 0.6391, 0.2786], ["N", 0.4998, 0.0118, 0.3116], ["Si", 0.8974, 0.4089, 0.67], ["Si", 0.299, 0.2946, 0.5092], ["Si", 0.8986, 0.2322, 0.8203], ["N", 0.737, 0.5283, 0.3055], ["N", 0.9195, 0.5838, 0.5699], ["Si", 0.307, 0.6198, 0.5508], ["N", 0.5976, 0.3976, 0.3985], ["Si", 0.2465, 0.1037, 0.4254], ["N", 0.4989, 0.5113, 0.3154], ["N", 0.3515, 0.9138, 0.4915], ["Si", 0.647, 0.9433, 0.7839], ["Si", 0.039, 0.4752, 0.4761], ["N", 0.0922, 0.0453, 0.7274], ["N", 0.8776, 0.0884, 0.5669], ["Si", 0.1872, 0.3512, 0.2626], ["Si", 0.384, 0.5705, 0.3336], ["N", 0.6957, 0.8225, 0.7784], ["Si", 0.7263, 0.8851, 0.2401], ["Si", 0.0265, 0.5297, 0.7615], ["N", 0.4213, 0.0917, 0.5699], ["N", 0.3293, 0.7082, 0.6858], ["N", 0.2273, 0.9296, 0.3193], ["Si", 0.4418, 0.5899, 0.4548], ["N", 0.0316, 0.3492, 0.2496], ["N", 0.1937, 0.6608, 0.7684], ["Si", 0.8802, 0.6542, 0.7062], ["Si", 0.5913, 0.1594, 0.8397], ["N", 0.466, 0.8576, 0.7742], ["Si", 0.1491, 0.827, 0.3694], ["Si", 0.4091, 0.973, 0.758], ["Si", 0.6882, 0.7914, 0.4026], ["N", 0.2703, 0.9085, 0.7198], ["Si", 0.4082, 0.0891, 0.5069], ["Si", 0.694, 0.0476, 0.4337], ["Si", 0.8998, 0.3047, 0.3771], ["N", 0.8835, 0.3679, 0.5088], ["N", 0.7842, 0.5231, 0.8653], ["Si", 0.9156, 0.6451, 0.5092], ["Si", 0.1622, 0.8213, 0.2648], ["Si", 0.8892, 0.1596, 0.7183], ["Si", 0.5742, 0.3817, 0.6798], ["N", 0.3529, 0.3064, 0.5734], ["N", 0.7124, 0.1992, 0.4013], ["Si", 0.8959, 0.8291, 0.3564], ["N", 0.5687, 0.2175, 0.4793], ["N", 0.1447, 0.2791, 0.4996], ["N", 0.2939, 0.1419, 0.4863], ["Si", 0.5793, 0.1864, 0.6012], ["N", 0.7685, 0.4796, 0.6644], ["N", 0.3939, 0.1165, 0.3944], ["N", 0.7574, 0.2185, 0.2618], ["N", 0.3789, 0.6029, 0.3976], ["Si", 0.9723, 0.4557, 0.5633], ["N", 0.939, 0.8063, 0.5108], ["N", 0.9998, 0.9762, 0.3275], ["Si", 0.3822, 0.4305, 0.8159], ["Si", 0.4626, 0.8581, 0.5183], ["N", 0.9373, 0.4439, 0.3389], ["N", 0.247, 0.2732, 0.8093], ["N", 0.5149, 0.2439, 0.3085], ["H", 0.3127, 0.8113, 0.204], ["H", 0.0175, 0.8559, 0.2066], ["H", 0.3884, 0.386, 0.2215], ["H", 0.3368, 0.4913, 0.1987], ["H", 0.0685, 0.2453, 0.876], ["H", 0.8285, 0.6215, 0.8787], ["H", 0.54, 0.2003, 0.9252], ["H", 0.9275, 0.2217, 0.9078]]}, "structure_after_r2scan": {"lattice_angstrom": [[11.0, 0.0, 0.0], [-5.5, 9.526, 0.0], [0.0, 0.0, 26.862]], "sites_fractional": [["Mo", 0.2013, 0.579, 0.0608], ["S", 0.8666, 0.2447, 0.0041], ["S", 0.8692, 0.2457, 0.1207], ["Mo", 0.3691, 0.912, 0.0621], ["S", 0.0336, 0.5779, 0.0033], ["S", 0.0361, 0.5793, 0.12], ["Mo", 0.2024, 0.079, 0.0617], ["S", 0.8678, 0.7447, 0.0038], ["S", 0.8698, 0.7455, 0.1203], ["Mo", 0.3681, 0.4122, 0.0617], ["S", 0.0353, 0.0784, 0.0035], ["S", 0.0363, 0.0798, 0.1199], ["Mo", 0.5359, 0.7451, 0.0624], ["S", 0.2014, 0.4117, 0.0029], ["S", 0.1995, 0.4127, 0.1184], ["Mo", 0.5353, 0.2453, 0.0623], ["S", 0.2028, 0.9122, 0.0037], ["S", 0.2019, 0.9119, 0.1196], ["Mo", 0.7018, 0.5787, 0.0625], ["S", 0.3691, 0.2457, 0.0038], ["S", 0.3682, 0.2457, 0.1202], ["Mo", 0.8696, 0.912, 0.0619], ["S", 0.536, 0.5792, 0.004], ["S", 0.5344, 0.5777, 0.1204], ["Mo", 0.7023, 0.0787, 0.0628], ["S", 0.3704, 0.7464, 0.0037], ["S", 0.3677, 0.7438, 0.1199], ["Mo", 0.8685, 0.4119, 0.0623], ["S", 0.536, 0.0783, 0.0045], ["S", 0.535, 0.0785, 0.1209], ["Mo", 0.0353, 0.7451, 0.0615], ["S", 0.702, 0.4128, 0.0045], ["S", 0.702, 0.4118, 0.1207], ["Mo", 0.0341, 0.2451, 0.0614], ["S", 0.7024, 0.9122, 0.0044], ["S", 0.704, 0.9117, 0.1205], ["N", 0.615, 0.6778, 0.442], ["Si", 0.4219, 0.7462, 0.6336], ["Si", 0.2043, 0.8213, 0.4554], ["Si", 0.0579, 0.1654, 0.3438], ["N", 0.1331, 0.9304, 0.4265], ["N", 0.4904, 0.258, 0.643], ["N", 0.9672, 0.2064, 0.7726], ["N", 0.2632, 0.805, 0.3971], ["N", 0.6716, 0.3573, 0.5688], ["N", 0.4855, 0.3678, 0.7366], ["N", 0.4856, 0.5017, 0.6655], ["N", 0.1287, 0.5387, 0.5351], ["Si", 0.6135, 0.1931, 0.288], ["Si", 0.337, 0.1829, 0.6066], ["N", 0.1346, 0.1915, 0.4029], ["Si", 0.8118, 0.4891, 0.8118], ["Si", 0.8554, 0.1886, 0.6142], ["N", 0.8661, 0.8988, 0.4142], ["N", 0.967, 0.7417, 0.3576], ["N", 0.0361, 0.7824, 0.6843], ["N", 0.3661, 0.5841, 0.5986], ["Si", 0.4432, 0.4855, 0.5989], ["N", 0.6425, 0.3424, 0.809], ["Si", 0.374, 0.4393, 0.72], ["Si", 0.1073, 0.1658, 0.6728], ["N", 0.9211, 0.3719, 0.6142], ["Si", 0.5686, 0.2537, 0.4139], ["N", 0.7245, 0.7567, 0.2406], ["N", 0.0495, 0.6641, 0.4699], ["N", 0.4926, 0.4794, 0.859], ["N", 0.6368, 0.5919, 0.5931], ["N", 0.6651, 0.1335, 0.6274], ["N", 0.5932, 0.906, 0.4038], ["N", 0.151, 0.213, 0.2865], ["Si", 0.0485, 0.2517, 0.4474], ["N", 0.3104, 0.8599, 0.238], ["Si", 0.1698, 0.738, 0.7041], ["N", 0.8618, 0.1202, 0.4562], ["N", 0.7636, 0.7398, 0.6938], ["Si", 0.129, 0.2151, 0.7627], ["Si", 0.3892, 0.0904, 0.331], ["N", 0.3969, 0.7046, 0.4952], ["N", 0.4231, 0.1021, 0.8078], ["N", 0.3118, 0.4106, 0.2168], ["N", 0.208, 0.3199, 0.7054], ["Si", 0.0686, 0.5074, 0.2899], ["N", 0.2201, 0.4986, 0.3057], ["Si", 0.5097, 0.2464, 0.7668], ["N", 0.0338, 0.5463, 0.6978], ["Si", 0.9052, 0.5968, 0.3181], ["Si", 0.6054, 0.5196, 0.4512], ["Si", 0.6677, 0.6641, 0.2923], ["Si", 0.7133, 0.3688, 0.507], ["Si", 0.6949, 0.8481, 0.7165], ["Si", 0.4581, 0.8855, 0.2718], ["N", 0.7104, 0.0265, 0.7194], ["Si", 0.7478, 0.5217, 0.595], ["N", 0.1866, 0.0855, 0.6412], ["N", 0.0718, 0.9229, 0.2362], ["N", 0.5851, 0.9197, 0.2323], ["N", 0.4336, 0.4593, 0.4781], ["N", 0.7199, 0.7758, 0.3429], ["Si", 0.5979, 0.4153, 0.8665], ["N", 0.8865, 0.0589, 0.244], ["N", 0.9486, 0.1605, 0.6628], ["N", 0.9259, 0.4221, 0.8067], ["Si", 0.8895, 0.2138, 0.2691], ["Si", 0.6541, 0.1363, 0.691], ["N", 0.6991, 0.1169, 0.8211], ["Si", 0.5751, 0.4339, 0.333], ["N", 0.8107, 0.2841, 0.7073], ["N", 0.884, 0.6015, 0.7629], ["N", 0.5707, 0.2568, 0.8937], ["N", 0.5858, 0.792, 0.6594], ["N", 0.3942, 0.8142, 0.5776], ["Si", 0.9695, 0.8871, 0.4549], ["Si", 0.0304, 0.0399, 0.265], ["N", 0.5299, 0.1373, 0.7255], ["Si", 0.7967, 0.0853, 0.5146], ["Si", 0.1429, 0.9644, 0.6957], ["Si", 0.3476, 0.7003, 0.7512], ["N", 0.3855, 0.5614, 0.7647], ["Si", 0.6375, 0.6737, 0.6488], ["N", 0.7441, 0.5305, 0.4856], ["N", 0.9299, 0.214, 0.3384], ["N", 0.6244, 0.0119, 0.4985], ["N", 0.9414, 0.2481, 0.8792], ["Si", 0.4141, 0.7938, 0.3808], ["N", 0.426, 0.7648, 0.319], ["N", 0.0227, 0.3886, 0.4242], ["N", 0.0525, 0.6602, 0.277], ["N", 0.498, 0.0326, 0.3093], ["Si", 0.8899, 0.4266, 0.6699], ["Si", 0.2942, 0.314, 0.5082], ["Si", 0.8878, 0.251, 0.8207], ["N", 0.7342, 0.5487, 0.3043], ["N", 0.914, 0.602, 0.5695], ["Si", 0.3019, 0.6387, 0.5501], ["N", 0.594, 0.4179, 0.3977], ["Si", 0.2423, 0.123, 0.424], ["N", 0.497, 0.5325, 0.3145], ["N", 0.3475, 0.9337, 0.4902], ["Si", 0.639, 0.9608, 0.7836], ["Si", 0.034, 0.4931, 0.4753], ["N", 0.0834, 0.062, 0.7274], ["N", 0.8728, 0.1077, 0.5665], ["Si", 0.1872, 0.3711, 0.261], ["Si", 0.3816, 0.5917, 0.3321], ["N", 0.6896, 0.8407, 0.7785], ["Si", 0.7237, 0.9057, 0.2376], ["Si", 0.0182, 0.5479, 0.7617], ["N", 0.4145, 0.111, 0.5689], ["N", 0.322, 0.726, 0.6856], ["N", 0.2251, 0.9492, 0.3179], ["Si", 0.4377, 0.6097, 0.4537], ["N", 0.0311, 0.3689, 0.2473], ["N", 0.1861, 0.677, 0.7683], ["Si", 0.8712, 0.6706, 0.7064], ["Si", 0.5828, 0.1755, 0.841], ["N", 0.4581, 0.8743, 0.7743], ["Si", 0.1458, 0.8456, 0.3678], ["Si", 0.4009, 0.9897, 0.7585], ["Si", 0.6851, 0.8117, 0.4014], ["N", 0.2617, 0.9255, 0.7204], ["Si", 0.403, 0.1089, 0.5056], ["Si", 0.6905, 0.0678, 0.4328], ["Si", 0.8963, 0.325, 0.3751], ["N", 0.8787, 0.3868, 0.5083], ["N", 0.7747, 0.5391, 0.8666], ["Si", 0.9124, 0.6646, 0.5086], ["Si", 0.1606, 0.8426, 0.263], ["Si", 0.8806, 0.1767, 0.7182], ["Si", 0.5664, 0.3986, 0.6794], ["N", 0.3448, 0.3238, 0.5729], ["N", 0.709, 0.2192, 0.4002], ["Si", 0.8929, 0.8491, 0.3556], ["N", 0.5639, 0.2367, 0.4784], ["N", 0.1413, 0.302, 0.4982], ["N", 0.2875, 0.1608, 0.4852], ["Si", 0.5723, 0.2051, 0.6004], ["N", 0.7603, 0.4968, 0.6642], ["N", 0.3903, 0.1361, 0.3932], ["N", 0.7571, 0.2429, 0.2605], ["N", 0.376, 0.6233, 0.3962], ["Si", 0.9671, 0.474, 0.5631], ["N", 0.9387, 0.8267, 0.5102], ["N", 0.9975, 0.9956, 0.3264], ["Si", 0.3752, 0.4489, 0.8169], ["Si", 0.4573, 0.8777, 0.5174], ["N", 0.9356, 0.4644, 0.3367], ["N", 0.2435, 0.2915, 0.8078], ["N", 0.5127, 0.2645, 0.3077], ["H", 0.3118, 0.8313, 0.2023], ["H", 0.0126, 0.8755, 0.2056], ["H", 0.3822, 0.3801, 0.2254], ["H", 0.3634, 0.5082, 0.202], ["H", 0.0388, 0.3194, 0.8909], ["H", 0.8187, 0.6366, 0.881], ["H", 0.5245, 0.2132, 0.9264], ["H", 0.9065, 0.1554, 0.8967]]}, "definitions": "The barrier for holes is the channel's valence edge less the insulator's, and that for electrons is the insulator's conduction edge less the channel's. By our own rule, the glass's valence edge passes over one filled level for every 20 anions, which in oxides usually puts it 0.2 to 0.7 eV under the highest, and with nitrogen can put it further. Its conduction edge passes over up to as many empty levels that are spread over fewer than ten atoms.", "run_times": ["r²SCAN and HSE06 on the channel in our DFT code, 2 runs (3 to 12 atoms): 8 to 30 s each on 16 vCPUs (AMD EPYC, Intel Xeon).", "melt, quench and vibrations of the glass with PET-MAD, 6 runs (133 atoms): 1,193 to 2,616 s each on 4 vCPUs (AMD EPYC, Intel Xeon).", "r²SCAN relaxation of the glass in our DFT code, 4 runs (133 atoms): 79 to 290 s each on 16 vCPUs (AMD EPYC, Intel Xeon).", "levels of the glass in our DFT code, once with HSE06 and twice with dielectric-dependent PBE0, 4 runs (133 atoms): 159 to 554 s each on 16 vCPUs (AMD EPYC).", "r²SCAN relaxation of the glass in our DFT code, with no result, 2 runs: 426 to 489 s each on 16 vCPUs (AMD EPYC, Intel Xeon).", "melt and quench of the film with PET-MAD, 16 runs (160 atoms): 2,621 to 3,256 s each on 4 vCPUs (AMD EPYC).", "relaxation of the sheet on the film with PET-MAD and D3, 16 runs (196 atoms): 374 to 828 s each on 4 vCPUs (AMD EPYC, Intel Xeon).", "r²SCAN+rVV10 relaxation of the stack in our DFT code, 16 runs (196 atoms): 67 to 146 s each on 16 vCPUs (AMD EPYC)."]}